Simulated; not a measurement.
{"formula": "CaGa2S4", "space_group": "Fddd", "property": "point defect", "of": {"defect": "interstitial H"}, "method": {"name": "DD-RSH-CAM supercell at one k-point, with the atoms held where r²SCAN left them after a search in PBEsol, and corrected for its size", "program": "VASP 6.6.1, with our DFT code for the band gap and the permittivities, and pydefect 0.10.1 for the correction", "known_error": "Hydrogen's levels were 0.13 eV from measured ones on average in eight semiconductors, though in wide gaps it came out deep where a shallow state is also seen."}, "notes": ["Charges from +1 to −1 were calculated, in a supercell of 56 atoms whose images lie 11.8 Å apart. There, at one mean-value k-point, away from Γ, VASP relaxed eleven defect structures with PBEsol, and then, with r²SCAN, the best at each charge that the defect held. A relaxation stops, often at its first step in the second functional, once it is predicted to gain under 4 meV more in the first or 8 meV in the second, and that gain is counted. One that runs out of steps may have up to 50 meV left. The size correction (after Kumagai and Oba) uses a static permittivity of 8.9 to 11.3 by axis.", "Only its likeliest places were calculated, so a lower one may have been missed. Only the nearest neighbours are listed, so longer bonds may be left out.", "The remaining notes are on the crystal's structure and ground state.", "The gap in r²SCAN is typically 20 to 30% too narrow, by our tests."], "structure": {"origin_choice": 2, "cell": {"a": 12.15, "b": 20.129, "c": 20.23}, "sites": [["Ca", "8a", 0.125, 0.125, 0.125], ["Ca", "8b", 0.125, 0.125, 0.625], ["Ca", "16g", 0.125, 0.125, 0.3728], ["Ga", "32h", 0.0861, 0.3043, 0.2498], ["Ga", "32h", 0.1243, 0.2617, 0.7507], ["S", "32h", 0.0008, 0.3439, 0.4986], ["S", "32h", 0.0015, 0.2502, 0.6653], ["S", "32h", 0.0014, 0.0002, 0.9147], ["S", "32h", 0.0158, 0.0814, 0.7512]], "relaxed_in": "r²SCAN", "starting_structure": "a calculated one from the Materials Project"}, "values": {"host_band_gap_eV": 4.7, "stable_charges": [1, -1], "transition_levels": [{"charges": "+1/-1", "above_valence_band_eV": 2.56, "below_conduction_band_eV": 2.13}]}, "ground_state": {"method": "r²SCAN", "program": "our DFT code", "energy_above_hull_meV_per_atom": 0, "magnetic_order": "none"}, "notes_on_the_results": {"notes": ["VASP then ran DD-RSH-CAM on three of the defect's structures and on the perfect cell, with the atoms held. Those are the states that were stable in r²SCAN or might become so, and the hybrid hasn't tested any other charge. The valence-band top is the perfect cell's highest level, moved by r²SCAN's step from its k-point to the true top, and the gap of 4.7 eV is DD-RSH-CAM's by our DFT code. DD-RSH-CAM's share of exact exchange falls from 100% at short range to 19% at long range, which is the inverse of the crystal's electronic permittivity, and is half way between at 0.4 Å.", "As the Fermi level rises through the gap, the defect's charge goes from +1 to −1. (+1/−1) lies 2.56 eV above the valence-band top and 2.13 eV below the conduction-band bottom. It takes more than one electron at once (negative U), and there the charge 0 lies 0.91 eV higher.", "Counting from the valence-band top, the study from r²SCAN's energies, in HSE06's gap of 4.0 eV, has (+1/−1) at 2.01 eV. That puts (+1/−1) 1.94 eV below HSE06's conduction-band bottom.", "At a charge of +1, it has 1 S at 1.36 Å. At a charge of −1, it has 1 Ga at 1.55 Å, and one Ga atom has moved 1.3 Å towards it."]}, "run_times": {"this_property": ["Our DFT code, r²SCAN DFPT permittivity and Born charges with their ground state (56 atoms, 2×2×2 k-mesh, further k-points of its own for the field's response): 92 s on 16 vCPUs (AMD EPYC).", "Our DFT code, RPA@r²SCAN dielectric matrix at one q-point with its ground state (56 atoms, 1 k-point, 5,160 empty bands, 100 eV screening cutoff): 10 min on 16 vCPUs (AMD EPYC).", "Our DFT code, DD-RSH-CAM single point (56 atoms, 4 k-points): 2.8 min on 32 vCPUs (AMD EPYC).", "Our DFT code, DD-RSH-CAM's screened stand-in single point with band energies (56 atoms, 4 k-points, bands at 4 k-points): 8.0 min on 32 vCPUs (AMD EPYC).", "Our DFT code, r²SCAN single point (56 atoms, 2×2×2 k-mesh): 32 s on 4 vCPUs (AMD EPYC).", "Our DFT code, HSE06 single point with band energies (56 atoms, 4 k-points, bands at 4 k-points): 9.2 min on 32 vCPUs (AMD EPYC).", "Our DFT code, r²SCAN single point with band energies (56 atoms, 3×3×3 k-mesh, bands at 4 k-points): 23 s on 16 vCPUs (AMD EPYC).", "Our DFT code, r²SCAN DFPT Γ-point phonons, permittivity and Born charges with their ground state (56 atoms, 2×2×2 k-mesh, further k-points of its own for the field's response): 4.0 min on 16 vCPUs (AMD EPYC).", "pydefect, finite-size charge corrections, 13 runs: 2 to 3 s each on 4 vCPUs, summing to 28 s.", "Its runs, timed or not, include those on the perfect crystal, and the semilocal search for the defect's structures."]}}